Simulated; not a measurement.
{"formula": "La2BiO5", "space_group": "C2", "property": "Bader charges", "method": {"name": "r²SCAN, with Bader's analysis of the density", "program": "our DFT code", "known_error": "In our tests on over 100 crystals, our DFT code's and VASP's mean charges of an element differed by 0.01 e in the median, and by about 0.3 e at most, in perchlorates, where our DFT code's match a calculation with all the electrons."}, "notes": ["Sites are numbered by element in the order of the structure's list, and are given only where an element's atoms differ by 0.05 e or more.", "A Bader charge is not an oxidation state: in a salt it's usually smaller, and in an alloy it also counts how the atoms share the space.", "Our own script averages the atoms' charges, and gives any maximum of the density on a bond between two like atoms of a non-metal or metalloid to those atoms.", "The values leave out spin–orbit coupling.", "The remaining notes are on the crystal's structure and ground state.", "The gap in r²SCAN is typically 20 to 30% too narrow, by our tests."], "structure": {"cell": {"a": 5.684, "b": 17.007, "c": 5.613, "beta": 93.78}, "sites": [["La", "2a", 0, 0, 0], ["La", "2a", 0, 0.3247, 0], ["La", "2a", 0, 0.6618, 0], ["La", "2b", 0, 0.1633, 0.5], ["Bi", "2b", 0, 0.5115, 0.5], ["Bi", "2b", 0, 0.8074, 0.5], ["O", "4c", 0.1604, 0.4259, 0.7336], ["O", "4c", 0.2351, 0.7451, 0.2615], ["O", "4c", 0.2383, 0.585, 0.7373], ["O", "4c", 0.248, 0.5518, 0.2616], ["O", "4c", 0.2495, 0.2531, 0.2448]], "relaxed_in": "r²SCAN", "starting_structure": "a calculated one from the Materials Project"}, "values": {"mean_charges_e": {"La": 2.15, "Bi": 2.15, "O": -1.29}, "charges_of_unlike_sites_e": {"Bi1": 2.51, "Bi2": 1.8, "O1": -1.26, "O2": -1.33, "O3": -1.29, "O4": -1.27, "O5": -1.31}, "mean_basin_volumes_Å3": {"La": 19.7, "Bi": 19.3, "O": 15.3}}, "ground_state": {"method": "r²SCAN", "program": "our DFT code", "energy_above_hull_meV_per_atom": 109, "magnetic_order": "none"}, "notes_on_the_results": {"notes": ["The remaining notes are on the crystal's structure and ground state.", "The crystal's relaxation began in space group P1 with 16 atoms in the primitive cell, and ended within 0.03 Å of the higher symmetry of space group C2."]}, "run_times": {"this_property": ["Our DFT code, r²SCAN single point with Bader charges (16 atoms, 150 k-points): 22 s on 16 vCPUs (AMD EPYC)."]}}